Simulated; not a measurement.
{"formula": "SrZn2InGa", "space_group": "Imm2", "property": "relaxed structure and formation energy", "method": {"name": "r²SCAN", "program": "dft", "known_error": "On alloys and other crystals with few anions or none in our tests, it missed measured formation enthalpies by 0.05 eV per atom and volumes by 1.5% on average. Its competing phases and elements may have used any of our builds. Put on one zero, their energies agreed within 0.13 meV per atom in nine of ten, but about one magnetic run in fifty ended in another state."}, "notes": ["A learned potential took the relaxation's first steps, and DFT finished it. No distortion of lower symmetry was looked for, except any that an order of spins or orbitals brings, so the crystal may be unstable against one.", "The hull is built from a list of measured and predicted phases of these elements, in the same method. Most of those were relaxed by a learned potential and then loosely by DFT, which in a few left the potential's cell as it was.", "The states at the Fermi level are averaged over about 0.1 eV.", "A label such as Zn1 counts that element's sites, in the structure's order.", "Our list of phases has no other structure of this formula, so none was compared."], "values": {"formation_energy_eV_per_atom": -0.384, "energy_above_hull_meV_per_atom": 40, "cohesive_energy_eV_per_atom": 2.38, "band_gap_eV": 0.0, "states_at_fermi_level_per_eV_per_atom": 0.32, "unenhanced_sommerfeld_coefficient_mJ_per_K2_per_mol_of_atoms": 0.75, "density_g_per_cm3": 6.12, "volume_Å3_per_atom": 21.88, "magnetic_order": "none", "dimensions_of_bonding": 3, "is_polar": true, "nearest_neighbours_Å": {"Zn–Ga": 2.5, "Zn–In": 2.69, "Zn–Zn": 2.7, "Sr–Ga": 3.35}, "neighbours": {"Sr": "4 Ga at 3.35 Å, 8 Zn (4 at 3.36, 2 at 3.57 and 2 at 3.59 Å) and 4 In (2 at 3.56 and 2 at 3.59 Å)", "Zn1": "1 Ga at 2.50 Å, 2 In at 2.69 Å, 2 Zn at 2.70 Å and 4 Sr at 3.36 Å", "Zn2": "2 Zn at 2.70 Å, 2 Ga at 2.71 Å, 4 In at 3.11 Å and 4 Sr (2 at 3.57 and 2 at 3.59 Å) [distorted cuboctahedron]", "In": "6 Zn (2 at 2.69 and 4 at 3.11 Å), 2 Ga at 2.72 Å and 4 Sr (2 at 3.56 and 2 at 3.59 Å) [distorted cuboctahedron]", "Ga": "3 Zn (1 at 2.50 and 2 at 2.71 Å), 2 In at 2.72 Å and 4 Sr at 3.35 Å"}, "lowest_mixture_of_other_formulas": [{"formula": "Sr4Zn51", "space_group": "R-3", "share_of_atoms": 0.314, "formation_energy_eV_per_atom": -0.219, "structure_is_from": "the Materials Project"}, {"formula": "SrIn2", "space_group": "P6_3/mmc", "share_of_atoms": 0.3, "formation_energy_eV_per_atom": -0.621, "structure_is_from": "the Materials Project"}, {"formula": "SrZn2Ga2", "space_group": "I4/mmm", "share_of_atoms": 0.233, "formation_energy_eV_per_atom": -0.419, "structure_is_by_analogy": true}, {"formula": "Sr2ZnGa7", "space_group": "P-4m2", "share_of_atoms": 0.152, "formation_energy_eV_per_atom": -0.468, "structure_is_from": "Alexandria"}], "energy_above_that_mixture_meV_per_atom": 40}, "structure": {"cell": {"a": 4.401, "b": 4.409, "c": 11.278}, "sites": [["Sr", "2a", 0, 0, 0], ["Zn", "2a", 0, 0, 0.3877], ["Zn", "2b", 0, 0.5, 0.7488], ["In", "2b", 0, 0.5, 0.2515], ["Ga", "2a", 0, 0, 0.6091]], "relaxed_in": "r²SCAN", "before_relaxation": {"source": "a calculated one from the Alexandria database", "space_group": "Imm2", "cell": {"a": 4.426, "b": 4.49, "c": 11.397}, "sites": [["Sr", "2a", 0, 0, 0], ["Zn", "2a", 0, 0, 0.387], ["Zn", "2b", 0, 0.5, 0.7443], ["In", "2b", 0, 0.5, 0.2529], ["Ga", "2a", 0, 0, 0.608]]}}, "notes_on_the_results": {"notes": ["The formation energy is relative to fcc Sr (ferromagnetic in r²SCAN, unlike the real metal; the moments lower that metal by about 8 meV per Sr atom), hcp Zn, tetragonal In and α-Ga.", "No lower state came from starting with parallel spins."]}, "run_times": {"relaxation_and_ground_state": ["The learned potential PET-MAD, first guess at the structure, which DFT may not use (5 atoms): 10 s on 4 vCPUs (AMD EPYC).", "r²SCAN single point, 5 runs (5 atoms): from 8 s (288 k-points, light settings) to 20 s (864 k-points) on 4 vCPUs (AMD EPYC), summing to 69 s.", "r²SCAN relaxation (5 atoms, 432 k-points, 5 steps): 25 s on 4 vCPUs (AMD EPYC).", "r²SCAN single point with band energies (5 atoms, 392 k-points, bands at 327 k-points): 37 s on 4 vCPUs (AMD EPYC).", "Together these used 9.4 vCPU-minutes."]}}